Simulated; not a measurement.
{"formula": "Ba(NH3)2S2", "space_group": "P-1", "property": "relaxed structure and formation energy", "method": {"name": "r²SCAN+rVV10", "program": "dft", "known_error": "On layered crystals in our tests, it missed measured formation enthalpies by 0.08 eV per atom and volumes by 1.9% on average. Its competing phases and elements may have used any of our builds. Put on one zero, their energies agreed within 0.13 meV per atom in nine of ten, but about one magnetic run in fifty ended in another state."}, "notes": ["The hull is built from a list of measured and predicted phases of these elements, in the same method. Most of those were relaxed by a learned potential and then loosely by DFT, which in a few left the potential's cell as it was.", "The formation energy leaves out zero-point energy, which matters with so much hydrogen, and in our tests those of compounds rich in N–H bonds lay 0.06 to 0.19 eV per atom below their measured enthalpies.", "A label such as H1 counts that element's sites, in the structure's order.", "Our list of phases has no other structure of this formula, so none was compared.", "The gap in r²SCAN+rVV10 is typically 20 to 30% too narrow, by our tests."], "values": {"formation_energy_eV_per_atom": -0.722, "energy_above_hull_meV_per_atom": 12, "cohesive_energy_eV_per_atom": 3.63, "band_gap_eV": 2.17, "gap_is_direct": false, "least_direct_gap_eV": 2.43, "density_g_per_cm3": 2.76, "volume_Å3_per_atom": 12.88, "magnetic_order": "none", "dimensions_of_bonding": 2, "is_polar": false, "nearest_neighbours_Å": {"N–H": 1.02, "S–S": 2.11, "Ba–N": 3.0}, "neighbours": {"Ba": "2 N at 3.00 Å and 8 S at 3.22 to 3.35 Å", "N": "3 H at 1.02 Å and 1 Ba at 3.00 Å", "H1": "1 N at 1.02 Å, facing 1 N at 2.53 Å (N–H···N 127°)", "H2": "1 N at 1.02 Å, facing 1 S at 2.80 Å (N–H···S 115°)", "H3": "1 N at 1.02 Å, facing 1 S at 2.70 Å (N–H···S 138°)", "S": "1 S at 2.11 Å and 4 Ba at 3.22 to 3.35 Å"}, "lowest_mixture_of_other_formulas": [{"formula": "(NH4)2S", "space_group": "Fm-3m", "share_of_atoms": 0.75, "formation_energy_eV_per_atom": -0.377, "structure_is_from": "OQMD"}, {"formula": "BaS", "space_group": "Fm-3m", "share_of_atoms": 0.159, "formation_energy_eV_per_atom": -2.448, "structure_is_from": "the Materials Project"}, {"formula": "N2", "space_group": "P4_2/mnm", "share_of_atoms": 0.045, "formation_energy_eV_per_atom": -0.047, "structure_is_from": "the Materials Project"}, {"formula": "BaS3", "space_group": "P-42_1m", "share_of_atoms": 0.045, "formation_energy_eV_per_atom": -1.321, "structure_is_from": "the Materials Project"}], "energy_above_that_mixture_meV_per_atom": 12}, "structure": {"cell": {"a": 4.398, "b": 4.39, "c": 7.769, "alpha": 72.56, "beta": 82.13, "gamma": 89.91}, "sites": [["Ba", "1a", 0, 0, 0], ["N", "2i", 0.1934, 0.1951, 0.5955], ["H", "2i", 0.1566, 0.3377, 0.4708], ["H", "2i", 0.2446, -0.0223, 0.5812], ["H", "2i", 0.3881, 0.2828, 0.6245], ["S", "2i", 0.4533, 0.4141, 0.1437]], "relaxed_in": "r²SCAN+rVV10", "before_relaxation": {"source": "a calculated one from the Alexandria database", "space_group": "P-1", "cell": {"a": 4.513, "b": 4.562, "c": 7.951, "alpha": 74.35, "beta": 83.58, "gamma": 88.72}, "sites": [["Ba", "1a", 0, 0, 0], ["N", "2i", 0.2006, 0.1933, 0.6142], ["H", "2i", 0.132, 0.2713, 0.4918], ["H", "2i", 0.3227, 0.0004, 0.6171], ["H", "2i", 0.3454, 0.3509, 0.6308], ["S", "2i", 0.4298, 0.4204, 0.1366]]}}, "notes_on_the_results": {"notes": ["DFT reaches this structure both by itself and after a learned potential has taken the relaxation's first steps. No distortion of lower symmetry was looked for, except any that an order of spins or orbitals brings, so the crystal may be unstable against one.", "Through its 2 N and 8 S, Ba shares faces with 4 Ba, and edges with 4 Ba.", "The strongest bonds, judged by their lengths, form layers, and the shortest contact between those is H–H at 2.08 Å. Between atoms other than H it is N–N at 3.20 Å.", "The formation energy is relative to bcc Ba, N₂ molecules, H₂ molecules and orthorhombic S₈.", "No moments survive from a start with parallel spins.", "The band gap is indirect, from the zone-boundary point k = (0, 0.5, 0.5) to the zone-boundary point k = (0, 0, 0.5). The least direct gap lies at Γ. Here k is in the reciprocal axes of the conventional cell."]}, "run_times": {"relaxation_and_ground_state": ["The learned potential PET-MAD, first guess at the structure, which DFT may not use (11 atoms): 17 s on 4 vCPUs (AMD EPYC).", "r²SCAN+rVV10 single point, 2 runs (11 atoms, spin-polarised): 3 s (72 k-points) and 4 s (75 k-points) on 16 vCPUs (AMD EPYC).", "r²SCAN+rVV10 relaxation, 4 runs (11 atoms): from 5 s (36 k-points, 9 steps) to 20 s (280 k-points, 2 steps) on 16 vCPUs, summing to 51 s.", "r²SCAN+rVV10 single point with band energies (11 atoms, 72 k-points, bands at 250 k-points): 11 s on 16 vCPUs (Intel Xeon).", "r²SCAN+rVV10 single point with band energies (11 atoms, 72 k-points, bands at 44 k-points): 13 s on 4 vCPUs (Intel Xeon).", "Together these used 20 vCPU-minutes."]}}